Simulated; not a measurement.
{"formula": "Ba3ScRu2O9", "space_group": "P-3m1", "property": "magnetic moments under pressure", "method": {"name": "r²SCAN, from cells of slightly less and more volume with the shape and atoms relaxed, at 0 K", "program": "dft", "known_error": "In our tests of r²SCAN on three strongly magnetic metals, the net moment's fall with pressure was within 12% of the measured one in two of them, but three times too small in YFe₂, and in 29 crystals whose d ln m/d ln V was 1 or more, another meta-GGA found no magnetic order in half, and typically differed by a factor of two in the rest."}, "notes": ["The remaining notes are on the crystal's structure and ground state.", "Without a U, r²SCAN can turn an insulating oxide or halide with moments into a metal.", "r²SCAN can give a metal moments that are too large, or that the real one lacks, and can choose the wrong order."], "caution": "The crystal's structure or ground state is in some doubt; see the notes after the results.", "values": {"log_moment_slope_with_log_volume": 0.15, "hydrostatic_bulk_modulus_GPa": 167}, "structure": {"cell": {"a": 5.727, "c": 7.021}, "sites": [["Ba", "1a", 0, 0, 0], ["Ba", "2d", "1/3", "2/3", 0.3311], ["Sc", "1b", 0, 0, 0.5], ["Ru", "2d", "1/3", "2/3", 0.833], ["O", "3e", 0.5, 0, 0], ["O", "6i", 0.1723, 0.8277, 0.6737]], "relaxed_in": "r²SCAN", "starting_structure": "a calculated one from the Alexandria database"}, "ground_state": {"method": "r²SCAN", "program": "dft", "energy_above_hull_meV_per_atom": 6, "magnetic_order": "antiferromagnetic", "kind_of_order_is_decided_in_this_method": false}, "notes_on_the_results": {"notes": ["With 2% less and more volume (steps of 0.02 in ln V), and the shape and atoms relaxed, in the same magnetic order, the pressure changes by +3.49 and −3.18 GPa, which is a bulk modulus of 167 GPa. Each 1% of volume changes a by 0.33% and c by 0.34%.", "The integral of the spin density's size, which is 0.34 μB per atom, changes by −0.31% when squeezed and by +0.30% when stretched, so d ln m/d ln V is 0.15.", "The remaining notes are on the crystal's structure and ground state.", "The magnetic order is undecided, since the lowest states are too close to rank with confidence.", "The Ru ions lie on a symmetry axis and, by a rough count from the net moment, may have their d level partly filled, and no run started from a Jahn–Teller distortion that alternates from ion to ion. So r²SCAN could have missed a gap that needs such a distortion, or an order of the orbitals or charges.", "The ground state leaves out spin–orbit coupling, which is strong on Ru, and can change or remove the moments, and with them the order and any gap."]}, "run_times": {"this_property": ["r²SCAN relaxation in a fixed cell, 5 runs (30 atoms, 243 k-points, spin-polarised): from 28 s (2 steps) to 69 s (4 steps) on 16 vCPUs (AMD EPYC), summing to 3.7 min."]}}